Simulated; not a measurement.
{"formula": "KCuThSe2S", "space_group": "Cmcm", "property": "Bader charges", "method": {"name": "r²SCAN+rVV10, with Bader's analysis of the density", "program": "our DFT code", "known_error": "In our tests on over 100 crystals, our DFT code's and VASP's mean charges of an element differed by 0.01 e in the median, and by about 0.3 e at most, in perchlorates, where our DFT code's match a calculation with all the electrons."}, "notes": ["A Bader charge is not an oxidation state: in a salt it's usually smaller, and in an alloy it also counts how the atoms share the space.", "Our own script averages the atoms' charges, and gives any maximum of the density on a bond between two like atoms of a non-metal or metalloid to those atoms.", "The values leave out spin–orbit coupling.", "The remaining notes are on the crystal's structure and ground state.", "r²SCAN+rVV10 puts Cu's and Ag's filled d levels too high, so such a compound's gap is typically 0.6 to 1.1 eV too narrow, and can close."], "values": {"mean_charges_e": {"K": 0.83, "Cu": 0.35, "Th": 2.24, "Se": -1.11, "S": -1.19}, "mean_basin_volumes_Å3": {"K": 20.9, "Cu": 14.6, "Th": 21.0, "Se": 35.2, "S": 28.2}}, "structure": {"cell": {"a": 4.15, "b": 14.058, "c": 10.633}, "sites": [["K", "4c", 0, 0.2654, 0.25], ["Cu", "4c", 0, 0.5328, 0.25], ["Th", "4a", 0, 0, 0], ["Se", "8f", 0, 0.3641, 0.5652], ["S", "4c", 0, 0.9419, 0.25]], "relaxed_in": "r²SCAN+rVV10", "starting_structure": "a calculated one from the Open Quantum Materials Database"}, "ground_state": {"method": "r²SCAN+rVV10", "program": "our DFT code", "energy_above_hull_meV_per_atom": 0, "magnetic_order": "none"}, "run_times": {"this_property": ["Our DFT code, r²SCAN+rVV10 single point with Bader charges (12 atoms, 144 k-points): 53 s on 4 vCPUs (Intel Xeon)."]}}